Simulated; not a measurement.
{"formula": "Na2SnSe3", "space_group": "P2_1/c", "property": "band gap", "method": {"name": "HSE06, without phonons or spin–orbit coupling, but for the values that name the coupling", "program": "dft", "known_error": "In our tests on 150 semiconductors to which it gave 1 to 4 eV, HSE06 missed the measured gap by 0.3 eV on average, and was up to about 1 eV too narrow in ionic ones."}, "notes": ["The change that spin–orbit coupling makes to the gap is from HSE06 made self-consistent with it.", "In our tests on 16 gaps under 4 eV, HSE06 with the coupling was 0.2 eV narrower than measured on average, and it can be 1 eV narrower in an ionic crystal."], "caution": "The crystal's structure or ground state is in some doubt; see the notes after the results.", "values": {"band_gap_eV": 2.3, "gap_type": "direct", "valence_top_at": "Γ", "conduction_bottom_at": "Γ", "least_direct_gap_eV": 2.3, "band_gap_with_spin_orbit_eV": 2.23, "least_direct_gap_with_spin_orbit_eV": 2.23}, "structure": {"cell": {"a": 7.199, "b": 16.111, "c": 6.136, "beta": 112.83}, "sites": [["Na", "4e", 0.05, 0.165, 0.0113], ["Na", "4e", 0.2621, 0.5253, 0.1769], ["Sn", "4e", 0.4568, 0.1647, 0.6283], ["Se", "4e", 0.089, 0.1446, 0.5328], ["Se", "4e", 0.3011, 0.5508, 0.6787], ["Se", "4e", 0.4836, 0.6814, 0.259]], "relaxed_in": "r²SCAN+rVV10", "starting_structure": "a calculated one from the Materials Project"}, "ground_state": {"method": "r²SCAN+rVV10", "program": "dft", "energy_above_hull_meV_per_atom": 28, "band_gap_eV": 1.8, "band_gap_with_spin_orbit_eV": 1.75, "magnetic_order": "none"}, "notes_on_the_results": {"notes": ["The remaining notes are on the crystal's structure and ground state.", "The crystal lies 28 meV per atom above another structure of this formula, one built by analogy with a form of Li₂SnS₃, in space group C2/c."]}, "run_times": {"this_property": ["HSE06 single point with band energies (24 atoms, 18 k-points, bands at 8 k-points): 70 s on 32 vCPUs (AMD EPYC).", "HSE06 single point (24 atoms, 9 k-points): 27 s on 16 vCPUs (Intel Xeon Platinum 8175M).", "HSE06+SOC single point (24 atoms, 9 k-points): 91 s on 32 vCPUs (AMD EPYC).", "Together these used 93 vCPU-minutes."]}}